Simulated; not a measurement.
{"formula": "Sc3Ni7P4", "space_group": "C2/m", "property": "orbital make-up of the electronic states", "method": {"name": "r²SCAN, with Löwdin's projections of the states", "program": "our DFT code", "known_error": "In our tests on 61 crystals, our DFT code and VASP agreed within 0.05 eV on a centre and 1 point on a share nine times in ten, but another choice of orbitals often changes a share by 10 to 60% of itself, and typically moves a centre by 0.1 eV, or by 0.3 for an early metal's d and 0.7 for a metal's p."}, "notes": ["Our DFT code projects the states on free atoms' orbitals, made orthogonal by Löwdin's method, and our own script averages over energy, so counts and shares are approximate.", "A shell's centre is the mean energy of the middle 80% of its filled states, over all its element's atoms, and its marks are the means around their 10% and 90% points. Its count includes its share of the bonds, so a formally empty shell has one too.", "Energies are from the Fermi level, and states are counted down to −12 eV, or −17 for Sc 3d and P 3p. A shell may have gaps between its marks, so its centre is a mean and needn't be a level. Weight in a distant band can pull a mark far out, and the centre too.", "Densities of states are of both spins, and are converged to about 5%, except beside narrow peaks and in dips. Those at the Fermi level are averaged over about 0.1 eV, so beside a steep edge they take in its tail.", "The rest of the states lies in shells that aren't named, such as most elements' outer s, or in no orbital, as between the atoms. Most metals' empty p shells aren't projected on, so their neighbours' counts and shares take in part of that weight.", "The d shell of Sc is wide enough to take in part of the neighbours' states, so its weight in the filled states and at the Fermi level can be too high."], "caution": "The crystal's structure or ground state is in some doubt; see the notes after the results.", "values": {"filled_shells": {"Sc 3d": {"electrons_per_atom": 2.0, "centre_eV": -2.85, "lower_mark_eV": -7.8, "upper_mark_eV": -0.5}, "Ni 3d": {"electrons_per_atom": 8.9, "centre_eV": -2.35, "lower_mark_eV": -4.3, "upper_mark_eV": -1.0}, "P 3p": {"electrons_per_atom": 4.0, "centre_eV": -4.99, "lower_mark_eV": -6.9, "upper_mark_eV": -1.4}}, "states_at_the_fermi_level_per_eV_per_atom": 0.54, "mean_states_per_eV_per_atom_in_ranges_from_the_fermi_level": {"−1.5 to 0 eV": 0.79, "−0.3 to 0 eV": 0.53, "0 to 0.3 eV": 0.5, "0 to 1.5 eV": 0.37}, "shares_at_the_fermi_level_percent": {"Ni 3d": 59, "Sc 3d": 18, "P 3p": 17, "the rest": 7}, "states_at_the_fermi_level_per_eV_per_atom_of_its_element": {"Sc 3d": 0.44, "Ni 3d": 0.63, "P 3p": 0.32}}, "structure": {"cell": {"a": 13.897, "b": 3.653, "c": 8.552, "beta": 125.43}, "sites": [["Sc", "2a", 0, 0, 0], ["Sc", "4i", 0.3216, 0, 0.3248], ["Ni", "2c", 0, 0, 0.5], ["Ni", "4i", 0.1671, 0, 0.425], ["Ni", "4i", 0.3094, 0, 0.9756], ["Ni", "4i", 0.4897, 0, 0.7109], ["P", "4i", 0.1089, 0, 0.8235], ["P", "4i", 0.3384, 0, 0.7375]], "relaxed_in": "r²SCAN", "starting_structure": "a calculated one from the Alexandria database"}, "ground_state": {"method": "r²SCAN", "program": "our DFT code", "energy_above_hull_meV_per_atom": 0, "magnetic_order": "antiferromagnetic"}, "notes_on_the_results": {"notes": ["Within 1.5 eV of the Fermi level the density of states, per eV and atom and averaged over about 0.1 eV, is highest (1.61) at the lower end of that range. Within 1.5 eV of the Fermi level it is lowest (0.19) at +1.20 eV.", "The remaining notes are on the crystal's structure and ground state.", "DFT often gives a metal weak moments that the real one lacks, so this one's may not be real."]}, "run_times": {"this_property": ["Our DFT code, r²SCAN single point with density of states (28 atoms, 160 k-points, 864-point k-mesh for the density of states, spin-polarised): 5.9 min on 16 vCPUs (AMD EPYC)."]}}